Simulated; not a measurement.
{"material": "amorphous SiO₂/largely crystalline HfO₂ with an oxide layer of 50% Nb and 50% Ta", "family": "dipole layers between amorphous silica and largely crystalline hafnia", "design": {"dopant": "Nb", "codopant": "Ta", "share": 50}, "added_cations_1e14_per_cm2": {"Nb": 3.63, "Ta": 3.63}, "method": "Learned potentials made this structure. NEP89 quenched the two films, and PET-MAD relaxed them, and then, with every mass set to 25 u, melted the middle of the stack at 5000 K, held it at 3200 K for 4.5 ps, cooled it to 1400 K in 9 ps and then to 100 K, and relaxed it. r²SCAN at 500 eV (PAW, Γ point, dipole correction) then relaxed it for up to 12 steps, towards 0.12 eV/Å. Atoms tagged 0 stayed where the potentials put them, and those tagged 2 moved as one body. The undoped stacks' and crystalline oxides' values were calculated beforehand in the DFT code, with the same PAW files. A threshold shift is the vacuum step of a blank, which is the same stack with a layer of HfO₂, less this stack's.", "check_against_measurements": "This method missed its check: for six elements, differences between mean shifts were 0.32 V off, where 0.25 was allowed and predicting no change gives 0.44. That supports a large change's direction, and not its size. The other quantities are unchecked. No measured shift was compared for Nb.", "limits": "There is no silicon channel, gate metal or fixed charge, and the layer was put at the interface by hand. The potentials have no explicit long-range electrostatics. PET-MAD's energies favour large dipoles more than r²SCAN's do, so it probably exaggerates differences between layers. The slab's free faces can set its gap. The melt's height is fixed by an assumed volume for each oxide, which the added thickness mostly repeats.", "note": "This is one small glass. Its step scatters from glass to glass by 0.6 to 1.2 V, depending on the layer, so only the mean of many is a prediction. A state's shares are as the DFT code divides it among the atoms, and another division would give other shares.", "zero_of_the_shifts": "The blank only adds HfO₂ to HfO₂, which should shift nothing, yet its vacuum step lies 0.26 ± 0.05 V from that of the stack with no layer, for an unknown cause. So the zero of these shifts is unsure by about that much, and those from the blank were mostly more negative than the measured ones. This layer's mean shift is negative from the blank and positive from the stack with no layer, so the calculation doesn't show which way it moves a threshold.", "threshold_shift_of_all_cells_V": {"mean": -0.201, "standard_error": 0.067, "cells": 128, "mean_from_the_stack_with_no_layer": 0.063}, "r2SCAN": {"vacuum_step_hafnia_less_silica_eV": -1.68, "slab_gap_eV": 3.823, "highest_filled_state_shares": {"O": 0.95, "Si": 0.0, "Hf": 0.03, "Ta": 0.01, "Nb": 0.01}, "lowest_empty_state_shares": {"O": 0.34, "Si": 0.0, "Hf": 0.05, "Ta": 0.14, "Nb": 0.47}, "threshold_shift_V": -0.319, "largest_force_left_eV_per_angstrom": 0.089, "dopants": {"Nb": {"effective_coordination_number": 4.72, "oxygen_bond_angstrom": 1.915, "share_of_its_oxygens_on_Si": 0.1, "share_of_its_oxygens_on_Hf": 0.67}, "Ta": {"effective_coordination_number": 4.65, "oxygen_bond_angstrom": 1.912, "share_of_its_oxygens_on_Si": 0.24, "share_of_its_oxygens_on_Hf": 0.29}}, "Si_O_Si_bridges": 44, "oxygens_on_one_Si": 8, "O_O_bonds": 0}, "HSE06_on_that_structure": {"vacuum_step_hafnia_less_silica_eV": -1.816, "slab_gap_eV": 4.889}, "structure_from_the_learned_potentials": {"cell_angstrom": [10.5, 10.5, 30.0], "elements": "O O O O Si O O Si O O O Si O O Si O O Si O O O O O O O O O O Si O Si O Si O O Si O Si O O O O Si O Si O O Si O O Si Si Si O O Si O O O O O Si Si O Si Si O Si Si Si O O O O O O O O O O O Hf Hf O Hf Hf O O O O O O O O O O O O O Hf O Hf O Hf O O O Hf O O O O Hf O O O O O Hf O Hf O Hf Hf Hf Hf Hf Hf Hf Hf O O O Hf Hf O O Hf O O O Hf O Hf O O O Ta Nb O O O O Nb O O O O Nb O O O Nb O O O O Ta Ta Ta O O", "tags": "1011110101001111001100110100100110001000100101010101011100000001010010011121111122212121112221212222221212111222111122121121111121221222222211121111111111111111111111111111", "positions_angstrom": [[0.962, 1.746, 10.033], [8.316, 8.392, 5.484], [1.907, 4.006, 10.184], [0.953, 10.336, 12.206], [9.472, 2.525, 13.048], [10.499, 8.108, 11.118], [6.318, 6.711, 5.306], [3.512, 3.643, 10.249], [1.421, 1.264, 5.56], [6.319, 1.045, 10.297], [6.534, 1.057, 5.985], [5.37, 5.598, 5.998], [3.998, 10.162, 10.198], [4.197, 4.963, 9.583], [6.849, 1.119, 11.853], [0.208, 3.063, 12.131], [9.181, 1.003, 5.626], [1.27, 0.757, 8.857], [5.447, 4.571, 13.322], [8.981, 3.756, 13.937], [0.269, 9.429, 5.761], [5.67, 9.144, 5.793], [8.255, 7.274, 12.166], [3.63, 7.546, 9.134], [2.613, 5.385, 7.601], [6.283, 7.755, 13.564], [7.86, 4.992, 8.162], [8.038, 2.604, 7.343], [5.587, 8.93, 12.652], [3.978, 0.631, 5.761], [2.709, 4.539, 6.217], [9.12, 6.226, 9.996], [3.844, 8.544, 10.403], [3.137, 3.019, 6.514], [5.168, 0.045, 8.058], [8.206, 8.943, 8.385], [1.253, 9.808, 9.576], [0.126, 0.5, 6.143], [1.202, 4.577, 5.624], [2.591, 0.856, 7.93], [5.852, 2.074, 12.665], [9.595, 8.329, 7.806], [6.825, 8.054, 6.067], [4.005, 6.953, 14.536], [2.78, 1.459, 6.429], [4.127, 2.277, 9.536], [8.992, 4.563, 5.822], [9.025, 7.599, 10.803], [10.44, 6.802, 5.832], [4.83, 1.344, 18.99], [10.389, 5.257, 6.305], [1.167, 9.196, 11.079], [3.793, 6.082, 8.441], [8.341, 1.731, 12.125], [9.672, 3.682, 9.887], [4.701, 3.103, 13.086], [3.939, 5.173, 5.329], [8.042, 10.459, 7.819], [7.034, 8.044, 7.696], [0.086, 0.824, 7.756], [4.993, 6.322, 7.398], [9.786, 8.22, 6.191], [7.77, 4.099, 6.812], [8.211, 8.759, 9.976], [9.235, 4.966, 9.032], [4.9, 0.812, 9.491], [6.305, 4.276, 6.154], [5.329, 0.082, 6.435], [0.557, 3.19, 10.575], [7.97, 1.132, 6.708], [10.423, 5.112, 7.94], [2.538, 8.37, 11.321], [9.872, 6.662, 14.379], [10.022, 3.479, 21.126], [5.725, 7.069, 24.64], [8.064, 4.894, 19.954], [5.162, 3.505, 20.938], [2.425, 8.277, 16.476], [4.511, 0.092, 21.079], [2.342, 0.064, 14.812], [8.488, 1.817, 22.878], [1.768, 8.814, 24.266], [4.354, 0.066, 23.167], [4.464, 7.054, 21.062], [9.601, 3.567, 23.167], [1.646, 3.922, 17.796], [5.766, 5.312, 22.684], [6.332, 3.534, 18.085], [4.282, 8.746, 19.096], [8.46, 4.216, 16.805], [8.167, 7.063, 24.692], [2.915, 0.065, 24.691], [3.238, 5.316, 22.879], [6.91, 9.231, 18.526], [0.474, 7.067, 24.638], [0.048, 9.604, 15.934], [5.725, 3.565, 24.642], [0.517, 8.813, 22.681], [2.915, 3.565, 24.694], [1.767, 5.315, 24.266], [8.166, 0.064, 24.69], [7.02, 8.814, 24.268], [0.765, 3.96, 16.055], [1.768, 1.813, 24.266], [9.905, 7.195, 21.001], [0.516, 5.316, 22.68], [9.718, 0.068, 20.981], [0.398, 8.92, 20.506], [9.768, 1.793, 18.922], [3.238, 1.816, 22.878], [8.49, 8.814, 22.877], [8.487, 5.316, 22.876], [3.549, 1.261, 15.907], [3.524, 3.034, 17.076], [2.952, 5.43, 17.88], [1.732, 0.052, 20.478], [8.166, 3.566, 24.694], [5.766, 1.807, 22.684], [9.624, 4.902, 15.436], [0.515, 1.806, 22.682], [0.012, 5.347, 20.519], [7.455, 2.082, 19.808], [7.018, 1.813, 24.268], [8.416, 0.218, 19.281], [3.298, 0.015, 19.202], [8.489, 3.503, 18.588], [0.561, 1.82, 20.476], [6.305, 5.51, 20.635], [4.352, 3.566, 23.17], [3.287, 6.841, 19.376], [2.915, 7.065, 24.692], [5.766, 8.813, 22.684], [10.414, 4.51, 18.691], [9.604, 0.066, 23.165], [7.018, 5.315, 24.268], [3.238, 8.815, 22.877], [0.475, 3.567, 24.636], [4.353, 7.067, 23.167], [5.725, 0.066, 24.64], [0.474, 0.065, 24.638], [7.0, 10.445, 20.748], [5.84, 8.797, 20.508], [7.06, 7.294, 20.69], [9.604, 7.066, 23.165], [3.969, 2.556, 14.391], [1.939, 2.662, 19.394], [10.156, 1.436, 14.066], [0.633, 8.43, 17.263], [5.765, 1.72, 20.553], [4.329, 9.44, 13.506], [7.617, 8.768, 15.608], [10.42, 6.832, 16.958], [5.128, 5.748, 18.991], [6.809, 9.919, 16.779], [5.154, 0.093, 16.147], [7.916, 0.772, 17.265], [5.163, 8.163, 11.276], [9.306, 9.339, 13.615], [0.397, 10.223, 14.061], [1.431, 8.333, 13.826], [1.887, 5.826, 20.311], [2.557, 0.484, 17.477], [4.828, 4.366, 17.605], [1.71, 8.238, 19.068], [3.755, 3.434, 11.827], [6.689, 10.102, 12.442], [9.888, 9.262, 18.732], [2.976, 8.581, 14.664], [5.677, 6.035, 14.41], [8.423, 7.693, 14.012], [7.499, 6.097, 14.913], [5.302, 5.208, 16.064]]}, "structure_after_r2SCAN": {"cell_angstrom": [10.5, 10.5, 30.0], "elements": "O O O O Si O O Si O O O Si O O Si O O Si O O O O O O O O O O Si O Si O Si O O Si O Si O O O O Si O Si O O Si O O Si Si Si O O Si O O O O O Si Si O Si Si O Si Si Si O O O O O O O O O O O Hf Hf O Hf Hf O O O O O O O O O O O O O Hf O Hf O Hf O O O Hf O O O O Hf O O O O O Hf O Hf O Hf Hf Hf Hf Hf Hf Hf Hf O O O Hf Hf O O Hf O O O Hf O Hf O O O Ta Nb O O O O Nb O O O O Nb O O O Nb O O O O Ta Ta Ta O O", "tags": "1011110101001111001100110100100110001000100101010101011100000001010010011121111122212121112221212222221212111222111122121121111121221222222211121111111111111111111111111111", "positions_angstrom": [[0.979, 1.758, 10.026], [8.316, 8.392, 5.484], [1.908, 4.014, 10.253], [0.871, 10.327, 12.24], [9.39, 2.472, 12.995], [10.451, 8.114, 11.14], [6.318, 6.711, 5.306], [3.512, 3.635, 10.275], [1.421, 1.264, 5.56], [6.258, 1.024, 10.33], [6.534, 1.057, 5.985], [5.37, 5.598, 5.998], [3.958, 10.144, 10.186], [4.189, 4.952, 9.587], [6.786, 1.07, 11.878], [0.147, 3.033, 12.129], [9.181, 1.003, 5.626], [1.27, 0.757, 8.857], [5.346, 4.511, 13.474], [8.785, 3.695, 13.834], [0.269, 9.429, 5.761], [5.67, 9.144, 5.793], [8.255, 7.264, 12.238], [3.597, 7.532, 9.153], [2.613, 5.385, 7.601], [6.202, 7.719, 13.605], [7.86, 4.992, 8.162], [8.038, 2.604, 7.343], [5.5, 8.906, 12.708], [3.978, 0.631, 5.761], [2.709, 4.539, 6.217], [9.099, 6.206, 10.028], [3.79, 8.535, 10.423], [3.137, 3.019, 6.514], [5.168, 0.045, 8.058], [8.206, 8.943, 8.385], [1.221, 9.817, 9.594], [0.126, 0.5, 6.143], [1.202, 4.577, 5.624], [2.591, 0.856, 7.93], [5.842, 2.035, 12.75], [9.595, 8.329, 7.806], [6.825, 8.054, 6.067], [3.876, 6.973, 14.532], [2.78, 1.459, 6.429], [4.099, 2.269, 9.54], [8.992, 4.563, 5.822], [8.982, 7.581, 10.84], [10.44, 6.802, 5.832], [4.553, 1.475, 19.101], [10.389, 5.257, 6.305], [1.112, 9.207, 11.098], [3.793, 6.082, 8.441], [8.302, 1.64, 12.079], [9.678, 3.675, 9.874], [4.656, 3.037, 13.154], [3.939, 5.173, 5.329], [8.042, 10.459, 7.819], [7.034, 8.044, 7.696], [0.086, 0.824, 7.756], [4.993, 6.322, 7.398], [9.786, 8.22, 6.191], [7.77, 4.099, 6.812], [8.185, 8.733, 9.98], [9.235, 4.966, 9.032], [4.861, 0.8, 9.491], [6.305, 4.276, 6.154], [5.329, 0.082, 6.435], [0.55, 3.187, 10.585], [7.97, 1.132, 6.708], [10.423, 5.112, 7.94], [2.485, 8.387, 11.347], [9.726, 6.695, 14.627], [9.787, 3.647, 21.232], [5.482, 7.217, 24.754], [7.835, 5.037, 20.048], [4.933, 3.63, 21.044], [2.424, 8.41, 16.587], [4.279, 0.211, 21.184], [2.261, 0.119, 14.863], [8.244, 1.966, 22.992], [1.524, 8.963, 24.381], [4.11, 0.214, 23.282], [4.193, 7.207, 21.175], [9.358, 3.716, 23.281], [1.373, 4.078, 17.85], [5.522, 5.46, 22.798], [6.083, 3.702, 18.22], [4.179, 8.865, 19.174], [8.238, 4.162, 16.832], [7.924, 7.212, 24.807], [2.672, 0.214, 24.805], [2.995, 5.464, 22.993], [6.794, 9.304, 18.65], [0.231, 7.216, 24.753], [-0.038, 9.779, 15.991], [5.482, 3.713, 24.756], [0.274, 8.962, 22.796], [2.672, 3.713, 24.809], [1.524, 5.463, 24.381], [7.923, 0.213, 24.805], [6.776, 8.962, 24.382], [0.498, 4.055, 16.1], [1.524, 1.961, 24.381], [9.634, 7.388, 21.11], [0.272, 5.464, 22.795], [9.485, 0.203, 21.103], [0.208, 9.081, 20.638], [9.541, 1.94, 19.031], [2.995, 1.965, 22.992], [8.246, 8.963, 22.992], [8.244, 5.465, 22.991], [3.387, 1.308, 16.041], [3.276, 3.16, 17.112], [2.717, 5.534, 18.02], [1.511, 0.265, 20.646], [7.923, 3.715, 24.808], [5.522, 1.956, 22.799], [9.311, 4.81, 15.366], [0.272, 1.955, 22.797], [-0.29, 5.535, 20.6], [7.214, 2.19, 19.865], [6.775, 1.962, 24.383], [8.216, 0.345, 19.39], [3.05, 0.056, 19.348], [8.262, 3.625, 18.676], [0.333, 1.999, 20.587], [6.067, 5.6, 20.734], [4.109, 3.715, 23.285], [3.085, 7.009, 19.472], [2.672, 7.213, 24.806], [5.523, 8.961, 22.798], [10.155, 4.673, 18.774], [9.36, 0.214, 23.28], [6.775, 5.463, 24.383], [2.995, 8.964, 22.992], [0.232, 3.716, 24.751], [4.11, 7.216, 23.282], [5.482, 0.215, 24.754], [0.231, 0.214, 24.753], [6.767, 10.59, 20.852], [5.651, 8.912, 20.633], [6.804, 7.381, 20.865], [9.36, 7.214, 23.28], [3.908, 2.486, 14.452], [1.668, 2.878, 19.491], [10.068, 1.454, 14.078], [0.631, 8.753, 17.413], [5.52, 1.832, 20.638], [4.263, 9.455, 13.568], [7.46, 8.788, 15.688], [10.455, 7.15, 17.295], [4.88, 5.874, 19.112], [6.662, 9.944, 16.886], [4.972, 0.122, 16.317], [7.739, 0.827, 17.337], [5.08, 8.146, 11.33], [9.225, 9.33, 13.697], [0.323, 10.242, 14.11], [1.344, 8.36, 13.935], [1.544, 6.187, 20.37], [2.323, 0.549, 17.598], [4.567, 4.491, 17.712], [1.683, 8.625, 19.238], [3.776, 3.389, 11.85], [6.62, 10.056, 12.47], [9.793, 9.496, 18.851], [2.904, 8.623, 14.751], [5.536, 6.02, 14.493], [8.308, 7.722, 14.097], [7.376, 6.042, 14.945], [5.126, 5.398, 16.224]]}, "run_times": ["melt and quench of 2 cells with the learned potential PET-MAD, 64 runs (172 atoms): 2,566 to 5,999 s each on 4 vCPUs (AMD EPYC, Intel Xeon).", "r²SCAN relaxation, 128 runs (172 atoms): 135 to 1,030 s each on 16 vCPUs (AMD EPYC, Intel Xeon).", "HSE06 single point, 4 runs (172 atoms): 442 to 1,088 s each on 16 vCPUs (AMD EPYC, Intel Xeon)."]}